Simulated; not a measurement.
{"formula": "YHf2Cu6", "space_group": "P6/mmm", "property": "plasma frequency and Fermi velocity", "method": {"name": "r²SCAN", "program": "The DFT code and BoltzTraP2 26.3.1", "known_error": "In our tests on 28 metals, its plasma frequencies missed the measured ones by 13% in the median and were mostly too high, most of all in the magnets Fe and FeSn, at 1.7 and 2.6 times the measured."}, "notes": ["BoltzTraP2 interpolated the bands from 336 irreducible k-points. The sums over the Fermi surface are at 300 K, without spin–orbit coupling. The plasma frequency is Drude's, unscreened. All electrons are taken to have one mean free path λ, which isn't calculated. Correlations that make electrons heavier are left out."], "values": {"plasma_frequency_eV": 4.59, "rms_fermi_velocity_1e5_m_per_s": 4.61, "resistivity_times_mean_free_path_1e-16_ohm_m2": 12.1, "lowest_plasma_frequency_eV": 4.31, "highest_plasma_frequency_eV": 4.72, "resistivity_times_mean_free_path_along_best_axis_1e-16_ohm_m2": 12.0, "resistivity_times_mean_free_path_along_worst_axis_1e-16_ohm_m2": 12.4}, "structure": {"cell": {"a": 7.325, "c": 3.042}, "sites": [["Y", "1a", 0, 0, 0], ["Hf", "2c", "1/3", "2/3", 0], ["Cu", "6k", 0.3378, 0, 0.5]], "relaxed_in": "r²SCAN", "starting_structure": "a calculated one from the Alexandria database"}, "ground_state": {"method": "r²SCAN", "program": "dft", "energy_above_hull_meV_per_atom": 82, "magnetic_order": "none"}, "notes_on_the_results": {"notes": ["The plasma frequency is 4.72 eV in the ab plane and 4.31 along c, with a root mean square of 4.59. On their own k-mesh, these sums have 0.60 states per eV and atom at the Fermi level.", "The resistivity times λ is 12.0 × 10⁻¹⁶ Ω m² in the ab plane and 12.4 along c, with a harmonic mean of 12.1."]}, "run_times": {"this_property": ["r²SCAN single point with band energies, 2 runs (9 atoms, 351 k-points): 18 s (bands at 64 k-points) and 27 s (bands at 144 k-points) on 4 vCPUs (Intel Xeon).", "r²SCAN single point with band energies, 3 runs (9 atoms, 351 k-points): from 13 s to 28 s (both of those: bands at 320 k-points) on 16 vCPUs (Intel Xeon), summing to 56 s.", "BoltzTraP2, band interpolation and Boltzmann transport, 3 runs (9 atoms): from 4 s (6 bands, 64 irreducible k-points) to 6 s (7 bands, 336 irreducible k-points) on 4 vCPUs (AMD EPYC), summing to 15 s.", "Together these used 19 vCPU-minutes."]}}